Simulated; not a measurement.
{"formula": "LiSrSeCl", "space_group": "R-3m", "property": "spin–orbit splittings at the band edges", "method": {"name": "r²SCAN with spin–orbit coupling", "program": "dft", "known_error": "In our tests on 11 semiconductors with no atom heavier than tellurium, r²SCAN's split-off energies were typically 5% under the measured ones (in Carrier and Wei, arXiv:cond-mat/0403409), while its gaps are usually too narrow, and its spin splittings have had only one test against measurement (Sakano et al., arXiv:1205.3005)."}, "notes": ["The bands, and so the gap, were made self-consistent with spin–orbit coupling, with no atom moved.", "The crystal has an inversion, which with time reversal keeps every level twofold, so no band's spins are split.", "Coordinates of k are in the reciprocal axes of the conventional cell.", "The remaining notes are on the crystal's structure and ground state.", "The gap in r²SCAN+rVV10 is typically 20 to 30% too narrow, by our tests."], "values": {"r²SCAN_gap_without_the_coupling_eV": 3.94, "r²SCAN_gap_with_the_coupling_eV": 3.82, "valence_top_at": "Γ", "conduction_bottom_at": "zone-boundary point k = (0, 0.5, 1)", "valence_spin_splitting_meV": 0, "valence_spin_splitting_coefficient_α_eV_Å": 0, "conduction_spin_splitting_meV": 0, "conduction_spin_splitting_coefficient_α_eV_Å": 0}, "structure": {"cell": {"a": 4.409, "c": 36.225}, "sites": [["Li", "6c", 0, 0, 0.1903], ["Sr", "6c", 0, 0, 0.4028], ["Se", "6c", 0, 0, 0.1197], ["Cl", "6c", 0, 0, 0.3007]], "relaxed_in": "r²SCAN+rVV10", "starting_structure": "a calculated one from the Alexandria database"}, "ground_state": {"method": "r²SCAN+rVV10", "program": "dft", "energy_above_hull_meV_per_atom": 70, "magnetic_order": "none"}, "notes_on_the_results": {"notes": ["Without the coupling, neither edge is a threefold level that lies clear of the other bands, so no split-off energy is given."]}, "run_times": {"this_property": ["r²SCAN single point, 2 runs (8 atoms): 6 s (50 k-points) and 9 s (196 k-points) on 4 vCPUs (Intel Xeon).", "r²SCAN single point with band energies, 2 runs (8 atoms, 50 k-points): 6 s (bands at 19 k-points) and 16 s (bands at 48 k-points) on 4 vCPUs (Intel Xeon).", "r²SCAN+SOC single point with band energies (8 atoms, 50 k-points, with a search for the band edges over many further k-points): 11 s on 16 vCPUs (AMD EPYC).", "Together these used 5.4 vCPU-minutes."]}}